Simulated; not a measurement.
{"formula": "HfCo2Si2", "space_group": "I4/mmm", "property": "electric field gradients and quadrupole couplings", "method": {"name": "r²SCAN", "program": "dft", "known_error": "In our tests on 74 crystals, 83 quadrupole couplings of various elements lay typically 10% from the measured ones, and within 25% four times in five, though small ones can be far off."}, "notes": ["The gradients are for atoms at rest. Vzz is the tensor's principal value of largest size. A coupling is the size of eQVzz/h, for the isotope's tabulated quadrupole moment Q (Stone, IAEA, INDC(NDS)-0833, 2021).", "Spin–orbit coupling is left out, which can move the gradients at and beside Hf. In our tests it moved some heavy elements' by next to nothing, and Bi's in Bi₂Se₃ by over half."], "caution": "Some of these results are doubtful; see the notes after them.", "structure": {"cell": {"a": 3.7, "c": 9.545}, "sites": [["Hf", "2a", 0, 0, 0], ["Co", "4d", 0, 0.5, 0.25], ["Si", "4e", 0, 0, 0.3782]], "relaxed_in": "r²SCAN", "starting_structure": "a calculated one from the Materials Project"}, "values": {"sites": {"Hf": {"Vzz_1e21_V_per_m2": -3.45, "asymmetry": 0.0, "isotope": "177Hf", "quadrupole_coupling_size_MHz": 281, "highest_NQR_line_MHz": 60.2}, "Co": {"Vzz_1e21_V_per_m2": -0.58, "asymmetry": 0.0, "Vzz_axis": "along c", "isotope": "59Co", "quadrupole_coupling_size_MHz": 5.92, "highest_NQR_line_MHz": 1.27}, "Si": {"Vzz_1e21_V_per_m2": 0.91, "asymmetry": 0.0}}}, "ground_state": {"method": "r²SCAN", "program": "dft", "energy_above_hull_meV_per_atom": 0, "magnetic_order": "none"}, "notes_on_the_results": {"notes": ["By Löwdin's projections, Co's d orbitals hold 8.03 electrons, and dxy + dx²−y² − (dxz + dyz)/2 − dz² is −0.07, with z along the axis of Vzz. These counts move charge from anions to cations, so they compare only between sites with like neighbours, and to about 0.03 electron. A positive imbalance makes Vzz more positive, but uneven p orbitals, which aren't counted, often outweigh it.", "At Hf and Si, a coarser mesh of k-points may change the gradient by up to a quarter, or by 0.04 × 10²¹ V/m² where it is small."]}, "run_times": {"this_property": ["r²SCAN single point with electric field gradients, 2 runs (5 atoms): 17 s (3,087 k-points) and 38 s (6,561 k-points) on 4 vCPUs (Intel Xeon).", "r²SCAN single point (5 atoms, 1,600 k-points): 7 s on 4 vCPUs (AMD EPYC).", "Together these used 4.1 vCPU-minutes."]}}